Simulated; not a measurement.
{"fragment": "SiHOH", "formula": "SiH2O", "face": "Mo(321)", "about": "Part of a network of reactions for the thermal atomic layer deposition of Mo on itself. The slab was cut from the crystal at rev-vdW-DF2's lattice (a = 3.149 Å), and is 8.2 Å thick, with its lowest 45% of atoms held. It has narrow (110) terraces, between close-packed steps. In rev-vdW-DF2's tests of this slab with Cl, CO and an adatom, a finer k-mesh than the energies' moved an energy of adsorption by up to 0.02 eV (0.9%), a wider cell (where the site was the same) by 0.010 eV (0.5%), and more held layers by 0.007 eV (0.4%), where the percentages are of those energies' mean size.", "method": "Plane-wave PAW DFT. rev-vdW-DF2 made the structures and vibrations, from starts that learned potentials proposed, and r²SCAN+rVV10, optB88-vdW and RPBE are single points on those structures. optB88-vdW is close kin to rev-vdW-DF2, so their agreement shows little, and RPBE has no dispersion, so it binds large fragments too weakly. A star marks what is adsorbed. Each fragment is alone in its cell on a clean face, where a film that grows is crowded and rough. Energies are electronic, with no zero-point energy unless they say so. The slab is Mo66, with its lowest 30 atoms held, in a cell of 1.11 nm² by 25 Å, with a dipole correction. Its k-mesh is 2×2 shifted for structures and 3×3 for energies, which are extrapolated from a Gaussian smearing of 0.2 eV. Each energy had a search for lower electronic states. rev-vdW-DF2's also tested for a magnet, and the other methods have spin only where it found one. Free molecules and solids were relaxed in rev-vdW-DF2 too, in cells and meshes of their own, and each method has one cutoff for them and the slab. Atoms count as bonded within 1.22 times the sum of their covalent radii plus 0.1 Å, and hollows of different stacking aren't told apart. Wavenumbers are with the slab held still, so by the reduced mass the stretch of a bond to one of its atoms is too low, by up to about half where that atom is much the lighter.", "search": "The learned potential PET-MAD relaxed 40 starts, which were made by docking it at random sites. It then tried 16 changes to the lowest. Another learned potential relaxed 96 more starts. DFT relaxed 5 of the proposed structures.", "known_errors": ["Against 9 binding energies of H, O and small molecules on Ru, Rh and Ir, derived from measurements, the mean absolute error was 0.33 eV (29% of the mean size) in rev-vdW-DF2, 0.49 (43%) in r²SCAN+rVV10, 0.33 (29%) in optB88-vdW and 0.29 (25%) in RPBE. In rev-vdW-DF2, all of them were too strong. RPBE's error is mostly that of NH₃ and two alkanes, which it binds too weakly or not at all. In rev-vdW-DF2, 7 differences between them of over 0.2 eV (0.61 on average) were 25% off, and 100% had the right sign. So rev-vdW-DF2 missed our pass mark (0.2 eV and 25%, with differences under 50% off and 85% right in sign). Trends between faces are barely tested. No measured case had a halogen, a precursor or a large ligand, or was on Mo or a compound.", "A random 75 early fragments were searched again, about three times as hard and from another seed. In rev-vdW-DF2 that found a state over 0.1 eV lower (3% of a mean formation energy) in 6 of them, by at most 0.8 eV. The larger ones among them had had about 50 to 65 starts on PET-MAD, where later ones have 112."], "first_starts_that_became_something_else_on_PET-MAD": {"SiOH* + H*": 9, "OH* + SiH*": 2, "OH* + H* + Si*": 2}, "formation_energy_eV": {"reaction": "H2O(g) + SiH4(g) → SiHOH* + 2 H2(g)", "rev-vdW-DF2": -2.92, "r²SCAN+rVV10": -3.19, "optB88-vdW": -2.78, "RPBE": -2.28, "range": "0.91 eV, 33% of their mean size (0.41 eV without RPBE)", "signs": "agree"}, "in_rev-vdW-DF2": {"bonded": "Si to 6 Mo; H to 1 Mo", "bonds_to_the_slab_Å": {"Si3–Mo(s)": [2.55, 2.58, 2.63, 2.85, 3.14, 3.17], "H4–Mo(s)": [1.83]}, "own_bonds_Å": {"O1–H2": 0.97, "O1–Si3": 1.68, "Si3–H4": 1.73}, "bader_charge_e": -0.46, "bader_charges_e": {"O1": -1.37, "H2": 0.55, "Si3": 0.89, "H4": -0.53}, "work_function_eV": {"clean": 4.45, "with_it": 4.69}, "d_band_centre_of_the_bonded_atoms_when_clean_eV": -0.2, "largest_move_of_a_slab_atom_Å": 0.09, "wavenumbers_cm-1": "77 127 183 207 264 324 357 793 845 1025 1528 3647", "poses_and_their_eV_above_it_on_the_structures_mesh": [["Si to 6 Mo; H to 1 Mo", 0.0], ["Si to 6 Mo; H to 1 Mo", 0.06], ["O to 1 Mo; Si to 5 Mo; H to 1 Mo", 0.12], ["O to 1 Mo; Si to 6 Mo; H to 1 Mo", 0.13]], "structure_Å": "O1 0.00 0.00 2.33; H2 0.36 0.91 2.37; Si3 0.07 -0.65 0.78; H4 -0.13 -2.19 1.55; Mo(s) -0.96 -0.26 -1.51; Mo(s) 1.10 -2.14 -1.41; Mo(s) 0.02 2.15 -0.71; Mo(s) 2.03 0.27 -0.71; Mo(s) -0.89 -2.94 0.06; Mo(s) -2.95 -1.04 0.01"}, "doubts": ["Some of these results are doubtful; see the notes after them."], "notes_on_the_results": {"doubts": ["In DFT 1 of its 5 starts didn't stay whole, and the lowest of those became SiOH* + H*, so this minimum may be a high and short-lived one, whose energy is no guide to how strongly the face binds it."]}, "run_times": ["a search for a fragment's poses with the learned potential PET-MAD (70 atoms): 172 s on 16 vCPUs (AMD EPYC).", "relaxations with a learned potential, and not DFT (70 atoms): 21 s on one shared H100.", "rev-vdW-DF2 relaxation of a slab, 6 runs (66 to 70 atoms): 29 to 261 s each on 16 vCPUs (AMD EPYC, Intel Xeon).", "rev-vdW-DF2 single point on a slab, with a search for lower electronic states, 3 runs (66 to 70 atoms): 16 to 1,719 s each on 16 vCPUs (AMD EPYC, Intel Xeon).", "r²SCAN+rVV10 single point on a slab, with a search for lower electronic states, 2 runs (66 to 70 atoms): 117 to 159 s each on 16 vCPUs (AMD EPYC).", "optB88-vdW single point on a slab, with a search for lower electronic states, 2 runs (66 to 70 atoms): 36 to 91 s each on 16 vCPUs (AMD EPYC, Intel Xeon).", "RPBE single point on a slab, with a search for lower electronic states, 2 runs (66 to 70 atoms): 34 to 78 s each on 16 vCPUs (AMD EPYC, Intel Xeon).", "rev-vdW-DF2 force constants of an adsorbate by finite differences in the DFT code (70 atoms): 345 s on 16 vCPUs (AMD EPYC)."]}